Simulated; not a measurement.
{"formula": "CaPdCuP2", "space_group": "I-4m2", "property": "relaxed structure and formation energy", "method": {"name": "r²SCAN", "program": "dft", "known_error": "On compounds other than oxides and halides in our tests, it missed measured formation enthalpies by 0.06 eV per atom and volumes by 1.6% on average. Its competing phases and elements may have used any of our builds. Put on one zero, their energies agreed within 0.13 meV per atom in nine of ten, but about one magnetic run in fifty ended in another state."}, "notes": ["A learned potential took the relaxation's first steps, and DFT finished it. No distortion of lower symmetry was looked for, except any that an order of spins or orbitals brings, so the crystal may be unstable against one.", "The hull is built from a list of measured and predicted phases of these elements, in the same method. Most of those were relaxed by a learned potential and then loosely by DFT, which in a few left the potential's cell as it was.", "In our tests the cohesive energies of 22 transition metals missed by 0.4 eV per atom on average, and a compound carries its elements' errors in proportion.", "The states at the Fermi level are averaged over about 0.1 eV.", "Our list of phases has no other structure of this formula, so none was compared."], "structure": {"cell": {"a": 4.043, "c": 9.82}, "sites": [["Ca", "2a", 0, 0, 0], ["Pd", "2c", 0, 0.5, 0.25], ["Cu", "2d", 0, 0.5, 0.75], ["P", "4e", 0, 0, 0.3872]], "relaxed_in": "r²SCAN", "before_relaxation": {"source": "a calculated one from the Alexandria database", "space_group": "I-4m2", "cell": {"a": 4.092, "c": 9.795}, "sites": [["Ca", "2a", 0, 0, 0], ["Pd", "2c", 0, 0.5, 0.25], ["Cu", "2d", 0, 0.5, 0.75], ["P", "4e", 0, 0, 0.3862]]}}, "values": {"formation_energy_eV_per_atom": -0.805, "energy_above_hull_meV_per_atom": 5, "cohesive_energy_eV_per_atom": 4.17, "band_gap_eV": 0.0, "states_at_fermi_level_per_eV_per_atom": 0.2, "unenhanced_sommerfeld_coefficient_mJ_per_K2_per_mol_of_atoms": 0.48, "density_g_per_cm3": 5.63, "volume_Å3_per_atom": 16.05, "magnetic_order": "none", "dimensions_of_bonding": 3, "is_polar": false, "nearest_neighbours_Å": {"P–P": 2.22, "Cu–P": 2.43, "Pd–P": 2.43, "Ca–P": 3.07}, "neighbours": {"Ca": "8 P at 3.07 Å", "Pd": "4 P at 2.43 Å and 4 Cu at 2.86 Å [PdP₄ tetrahedron]", "Cu": "4 P at 2.43 Å and 4 Pd at 2.86 Å [CuP₄ tetrahedron]", "P": "1 P at 2.22 Å, 2 Pd at 2.43 Å, 2 Cu at 2.43 Å and 4 Ca at 3.07 Å"}, "shortest_distances_of_other_pairs_Å": {"Ca–Pd": 3.18, "Ca–Cu": 3.18}, "lowest_mixture_of_other_formulas": [{"formula": "CaCuP", "space_group": "P6_3/mmc", "share_of_atoms": 0.347, "formation_energy_eV_per_atom": -0.997, "structure_is_from": "the Materials Project"}, {"formula": "Ca2Pd4P3", "space_group": "I-4m2", "share_of_atoms": 0.284, "formation_energy_eV_per_atom": -0.978, "structure_is_by_analogy": true}, {"formula": "PdP2", "space_group": "C2/c", "share_of_atoms": 0.221, "formation_energy_eV_per_atom": -0.497, "structure_is_from": "the Materials Project"}, {"formula": "CaCu4P2", "space_group": "P4_2/mnm", "share_of_atoms": 0.147, "formation_energy_eV_per_atom": -0.514, "structure_is_from": "the Materials Project"}], "energy_above_that_mixture_meV_per_atom": 5}, "notes_on_the_results": {"notes": ["Through its 8 P, Ca shares faces with 4 Ca, edges with 4 Ca, 4 Pd and 4 Cu, and corners with 8 Pd and 8 Cu. Through its 4 P, Pd shares edges with 4 Ca and 4 Cu, and corners with 8 Ca and 4 Pd (Pd–P–Pd 113°). Through its 4 P, Cu shares edges with 4 Ca and 4 Pd, and corners with 8 Ca and 4 Cu (Cu–P–Cu 113°).", "The formation energy is relative to fcc Ca, fcc Pd (ferromagnetic in r²SCAN, unlike the real metal; the moments lower that metal by about 10 meV per Pd atom), fcc Cu and black P (measured enthalpies usually start from red P or else from white P, which lies higher).", "No lower state came from starting with parallel spins."]}, "run_times": {"relaxation_and_ground_state": ["The learned potential PET-MAD, first guess at the structure, which DFT may not use (5 atoms): 19 s on 4 vCPUs (Intel Xeon).", "r²SCAN single point, 5 runs (5 atoms): from 6 s (400 k-points, light settings) to 10 s (1,125 k-points) on 4 vCPUs (AMD EPYC), summing to 41 s.", "r²SCAN relaxation (5 atoms, 512 k-points, 6 steps): 13 s on 4 vCPUs (AMD EPYC).", "r²SCAN single point with band energies (5 atoms, 576 k-points, bands at 284 k-points): 19 s on 4 vCPUs (AMD EPYC).", "Together these used 6.1 vCPU-minutes."]}}